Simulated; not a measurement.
{"formula": "RbBiMnCl6", "space_group": "P-31c", "property": "electric field gradients and quadrupole couplings", "method": {"name": "r²SCAN+U+rVV10 (U = 1.7 eV on Mn)", "program": "dft", "known_error": "In our tests on 74 crystals, none a known magnet or with a U, 83 quadrupole couplings lay typically 10% from the measured ones, but small ones can be far off, and in four salts with nearly degenerate d orbitals Fe's Mössbauer splittings were mostly 1.6 to 3 times too large."}, "notes": ["The gradients are for atoms at rest. Vzz is the tensor's principal value of largest size. A coupling is the size of eQVzz/h, for the isotope's tabulated quadrupole moment Q (Stone, IAEA, INDC(NDS)-0833, 2021, and for Bi arXiv:2503.19488). The gradients are calculated with harder PAW data than usual, which can change the gradients at elements other than Bi by about a tenth.", "Spin–orbit coupling is left out, which can move the gradients at and beside Bi. In our tests it moved some heavy elements' by next to nothing, and Bi's in Bi₂Se₃ by over half.", "The gradients are those of the magnetic state, whose order, uneven filling of the orbitals or slight distortion can give a site a gradient or an asymmetry that the structure's symmetry forbids. Where it makes a site's atoms differ, the largest is given. An NQR line leaves out the hyperfine field of that order, which would split it.", "The remaining notes are on the crystal's structure and ground state.", "In our tests on five chlorides and bromides, the gap in r²SCAN with a U was up to 1.5 eV too narrow.", "With spin–orbit coupling a gap in r²SCAN+U+rVV10 is usually too narrow, so it needn't be nearer the real one than the gap without.", "r²SCAN+U+rVV10 can choose the wrong magnetic order, or give one to a crystal that really has none."], "caution": "Some of these results are doubtful; see the notes after them.", "values": {"sites": {"Rb": {"Vzz_1e21_V_per_m2": -1.26, "asymmetry": 0.0, "isotope": "87Rb", "quadrupole_coupling_size_MHz": 4.06, "highest_NQR_line_MHz": 2.03}, "Bi": {"Vzz_1e21_V_per_m2": 1.99, "asymmetry": 0.0, "Vzz_axis": "along c", "isotope": "209Bi", "quadrupole_coupling_size_MHz": 20.3, "highest_NQR_line_MHz": 3.39}, "Mn": {"Vzz_1e21_V_per_m2": -0.23, "asymmetry": 0.0, "isotope": "55Mn", "quadrupole_coupling_size_MHz": 1.87, "highest_NQR_line_MHz": 0.562}, "Cl": {"Vzz_1e21_V_per_m2": -7.46, "asymmetry": 0.92, "isotope": "35Cl", "quadrupole_coupling_size_MHz": 14.7, "highest_NQR_line_MHz": 8.34}}}, "structure": {"cell": {"a": 6.863, "c": 13.882}, "sites": [["Rb", "2b", 0, 0, 0], ["Bi", "2c", "1/3", "2/3", 0.25], ["Mn", "2d", "2/3", "1/3", 0.25], ["Cl", "12i", 0.0189, 0.3829, 0.6419]], "relaxed_in": "r²SCAN+U+rVV10 (U = 1.7 eV on Mn)", "starting_structure": "a calculated one from the Alexandria database"}, "ground_state": {"method": "r²SCAN+U+rVV10", "program": "dft", "energy_above_hull_meV_per_atom": 23, "magnetic_order": "ferromagnetic", "kind_of_order_is_decided_in_this_method": false}, "notes_on_the_results": {"notes": ["By Löwdin's projections, Bi's p orbital along the axis of Vzz holds 0.59 electrons, and the two across it 0.61 each on average. These counts move charge from anions to cations, so they compare only between sites with like neighbours, and to about 0.03 electron. In our tests an imbalance of under 0.2 electron followed the gradient poorly.", "Where the asymmetry is near 1, Vzz's sign and axis say little.", "The remaining notes are on the crystal's structure and ground state.", "The magnetic order is undecided, since the lowest states are too close to rank with confidence.", "The gap depends on the order: in r²SCAN+U+rVV10 and on the same k-points, another state, with opposed spins and no net moment, has a gap that is 0.05 eV wider."]}, "run_times": {"this_property": ["r²SCAN+U+rVV10 single point with electric field gradients (18 atoms, 75 k-points, spin-polarised, 800 eV cutoff): 32 s on 16 vCPUs (AMD EPYC).", "r²SCAN+U+rVV10 single point (18 atoms, 75 k-points, spin-polarised): 30 s on 16 vCPUs (Intel Xeon).", "Together these used 17 vCPU-minutes."]}}